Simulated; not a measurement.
{"formula": "RbTaMoO6", "space_group": "Imma", "property": "band gap", "method": {"name": "HSE06, without phonons or spin–orbit coupling, but for the values that name the coupling", "program": "dft", "known_error": "In our tests on 25 oxides of early transition metals to which it gave 2 to 4 eV, HSE06 missed the measured gap, mostly an edge of absorption, by 0.4 eV on average, and was usually too wide."}, "notes": ["The change that spin–orbit coupling makes to the gap is from HSE06 made self-consistent with it.", "Coordinates of k are in the reciprocal axes of the conventional cell."], "values": {"band_gap_eV": 3.46, "gap_type": "indirect", "valence_top_at": "zone-boundary point k = (0, 0, 1)", "conduction_bottom_at": "Γ", "least_direct_gap_eV": 3.53, "least_direct_gap_at": "zone-boundary point k = (0, 0, 1)", "band_gap_with_spin_orbit_eV": 3.45, "least_direct_gap_with_spin_orbit_eV": 3.52}, "structure": {"cell": {"a": 7.284, "b": 7.346, "c": 10.365}, "sites": [["Rb", "4e", 0, 0.25, 0.6336], ["Ta", "4a", 0, 0, 0], ["Mo", "4c", 0.25, 0.25, 0.25], ["O", "4e", 0, 0.25, 0.3071], ["O", "4e", 0, 0.25, 0.9344], ["O", "16j", 0.1902, 0.0679, 0.1276]], "relaxed_in": "r²SCAN", "starting_structure": "a calculated one from the Alexandria database"}, "ground_state": {"method": "r²SCAN", "program": "dft", "energy_above_hull_meV_per_atom": 31, "band_gap_eV": 2.57, "band_gap_with_spin_orbit_eV": 2.54, "magnetic_order": "none"}, "notes_on_the_results": {"notes": ["The remaining notes are on the crystal's structure and ground state.", "The crystal lies 31 meV per atom above another structure of this formula, one from our own calculations in space group Ima2."]}, "run_times": {"this_property": ["HSE06 single point with band energies, 2 runs (18 atoms): 12 s (16 k-points, bands at 1 k-point) and 24 s (45 k-points, bands at 7 k-points) on 16 vCPUs (AMD EPYC).", "HSE06+SOC single point with band energies (18 atoms, 16 k-points, bands at 1 k-point): 48 s on 16 vCPUs (AMD EPYC).", "Together these used 22 vCPU-minutes."]}}